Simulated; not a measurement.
{"formula": "Ca2LaMn3O9", "space_group": "Pnma", "property": "magnetic ground state among collinear orders", "method": {"name": "r²SCAN+U (U = 1.7 eV on Mn)", "program": "dft", "known_error": "On oxides and halides with a U in our tests, it told rightly whether a magnet has a net moment or is an antiferromagnet in 158 of 184, missed measured ordered moments by 0.3 μB on average, and gave an order to 10 of 11 that really have none. Its competing phases and elements may have used any of our builds. Put on one zero, their energies agreed within 0.13 meV per atom in nine of ten, but about one magnetic run in fifty ended in another state."}, "notes": ["The moments are spins alone, and a site's is that within a sphere whose radius is about 0.4 of its atom's shortest bond.", "A label such as Mn1 counts that element's sites, in the structure's order.", "The polarisation is averaged over about 0.1 eV."], "caution": "Some of these results are doubtful; see the notes after them.", "values": {"magnetic_order": "ferromagnetic", "kind_of_order_is_decided_in_this_method": true, "net_moment_μB_per_formula_unit": 10.0, "magnetisation_T": 0.71, "site_moments_μB": {"Mn1": 2.95, "Mn2": 2.97, "O3": -0.03}, "spin_polarisation_at_fermi_level_percent": 100, "whole_band_gap_of_the_insulating_spin_eV": 3.14, "list_of_orders": [{"order": "parallel spins", "energy_meV_per_magnetic_atom": 0}, {"order": "spins opposed in none of the Mn1–Mn2 pairs at 3.76 Å, half of the Mn2–Mn2 pairs at 3.76 Å, half of the Mn1–Mn1 pairs at 3.78 Å, none of the Mn1–Mn2 pairs at 3.81 Å and none of the Mn2–Mn2 pairs at 3.86 Å", "energy_meV_per_magnetic_atom": 19.8}, {"order": "spins opposed in none of the Mn1–Mn2 pairs at 3.76 Å, all of the Mn2–Mn2 pairs at 3.76 Å, all of the Mn1–Mn1 pairs at 3.78 Å, none of the Mn1–Mn2 pairs at 3.81 Å and none of the Mn2–Mn2 pairs at 3.86 Å", "energy_meV_per_magnetic_atom": 23}, {"order": "spins opposed in all of the Mn1–Mn2 pairs at 3.76 Å, all of the Mn2–Mn2 pairs at 3.76 Å, all of the Mn1–Mn1 pairs at 3.78 Å, all of the Mn1–Mn2 pairs at 3.81 Å and all of the Mn2–Mn2 pairs at 3.86 Å", "energy_meV_per_magnetic_atom": 196}]}, "structure": {"cell": {"a": 16.156, "b": 7.574, "c": 5.371}, "sites": [["Ca", "4c", 0.0132, 0.25, 0.4898], ["Ca", "4c", 0.1777, 0.25, -0.0015], ["La", "4c", 0.3393, 0.25, 0.4912], ["Mn", "4a", 0, 0, 0], ["Mn", "8d", 0.1646, 0.0018, 0.494], ["O", "4c", 0.1649, 0.25, 0.5615], ["O", "4c", 0.3303, 0.25, 0.9407], ["O", "4c", 0.4929, 0.25, 0.5752], ["O", "8d", 0.0719, 0.5365, 0.714], ["O", "8d", 0.095, 0.0389, 0.208], ["O", "8d", 0.2416, 0.5273, 0.7667]], "relaxed_in": "r²SCAN+U (U = 1.7 eV on Mn)", "starting_structure": "a calculated one from the Materials Project"}, "ground_state": {"method": "r²SCAN+U", "program": "dft", "energy_above_hull_meV_per_atom": 2}, "notes_on_the_results": {"notes": ["By their coarse meshes of k-points, the list's energies can be several meV off.", "The pairs that O bridges at over 140° are Mn–O–Mn at 3.76 to 3.85 Å (155 to 164°).", "This is the lowest state found from 14 collinear starts. The list's distances and energies, per Mn, are from rougher runs with fewer k-points, on the structure relaxed from parallel spins. With the two compared states relaxed and with the full k-points, the best other state (spins opposed in none of the Mn1–Mn2 pairs at 3.76 Å, all of Mn2–Mn2 at 3.76 Å, all of Mn1–Mn1 at 3.78 Å, none of Mn1–Mn2 at 3.81 Å and none of Mn2–Mn2 at 3.86 Å) lies 7.1 meV per Mn higher. The gap depends on the magnetic order: on the k-points of the final runs in r²SCAN+U, an order with opposed spins at +7.1 meV per Mn has a gap of about 0.4 eV, where the given order has none. The list leaves out further states, from +34 up.", "The best other state, which lay at +23 meV per Mn in the rougher runs, has relaxed into a structure that differs from the ground state's by a strain of up to 1.4% and shifts of up to 0.12 Å. A start with parallel spins that is relaxed from there reaches no clearly lower form.", "The electrons with a U may settle in several states, and this is the lowest that a search found in this cell.", "The ground state's Fermi level lies about 0.8 eV above a gap of about 0.6 eV, with 4 electrons between them for every 60 atoms. It is a half-metal, with its gap in the minority spin.", "The crystal comes out as a metal with its U, which suits insulators: a U favours moments, and an order of charges or orbitals that would open a gap can be missed."]}}